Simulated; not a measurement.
{"formula": "ZnMnSe2", "space_group": "P3m1", "property": "band gap and magnetic moments under pressure", "method": {"name": "r²SCAN, from cells of slightly less and more volume with the shape and atoms relaxed, at 0 K", "program": "dft", "known_error": "In our tests of r²SCAN on nine mostly stiff crystals without moments, the gap's dE/d ln V was on average 1.0 eV from the measured one and its dE/dP 7 meV per GPa, though a soft crystal's error per GPa can be many times that, and those tests say nothing of a magnet's slopes."}, "notes": ["The remaining notes are on the crystal's structure and ground state.", "r²SCAN can choose the wrong magnetic order, or give one to a crystal that really has none."], "caution": "The crystal's structure or ground state is in some doubt; see the notes after the results.", "values": {"gap_slope_with_pressure_meV_per_GPa": 49.4, "gap_slope_with_log_volume_eV": -2.84, "least_direct_gap_slope_with_log_volume_eV": -3.01, "log_moment_slope_with_log_volume": 0.16, "hydrostatic_bulk_modulus_GPa": 57.5}, "measured": ["Measured on Zn0.5Mn0.5Se (alloy): bulk modulus 55 GPa (ultrasonic)."], "structure": {"cell": {"a": 4.05, "c": 6.728}, "sites": [["Zn", "1a", 0, 0, 0], ["Mn", "1b", "1/3", "2/3", 0.4983], ["Se", "1a", 0, 0, 0.6341], ["Se", "1b", "1/3", "2/3", 0.1205]], "relaxed_in": "r²SCAN", "starting_structure": "a calculated one from the Alexandria database"}, "ground_state": {"method": "r²SCAN", "program": "dft", "energy_above_hull_meV_per_atom": 15, "band_gap_eV": 1.88, "magnetic_order": "antiferromagnetic"}, "notes_on_the_results": {"notes": ["With 2% less and more volume (steps of 0.02 in ln V), and the shape and atoms relaxed, in the same magnetic order, the pressure changes by +1.20 and −1.10 GPa, which is a bulk modulus of 57.5 GPa. Each 1% of volume changes a by 0.37% and c by 0.26%.", "The r²SCAN gap changes by +57 meV when squeezed and by −56 meV when stretched, so dE/d ln V is −2.84 eV and dE/dP is 49.4 meV per GPa.", "The least direct gap changes by +61 meV when squeezed and by −60 meV when stretched, so its dE/d ln V is −3.01 eV and its dE/dP is 52.3 meV per GPa.", "The integral of the spin density's size, which is 1.19 μB per atom, changes by −0.34% when squeezed and by +0.32% when stretched, so d ln m/d ln V is 0.16.", "The remaining notes are on the crystal's structure and ground state.", "A non-collinear magnetic order, of which none was calculated, is likely to be lower.", "In its magnetic order, a distortion shifts atoms by up to 0.02 Å, which is averaged out in the structure that is given.", "Without a U, the gap in r²SCAN of a compound with moments on an open d shell can be several times too narrow."]}, "run_times": {"this_property": ["r²SCAN relaxation in a fixed cell, 7 runs (16 atoms, 96 k-points, spin-polarised): from 38 s (2 steps) to 70 s (4 steps) on 16 vCPUs (AMD EPYC), summing to 6.4 min.", "r²SCAN single point with band energies, 3 runs (16 atoms, 96 k-points, spin-polarised): from 44 s to 57 s (both of those: bands at 37 k-points) on 16 vCPUs (AMD EPYC), summing to 2.5 min.", "Together these used 2.4 vCPU-hours."]}}